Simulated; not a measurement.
{"series": "Co(acac)* → Co* + acac* (acac is acetylacetonate, C5H7O2), on the clean faces of conductors", "what_changes": "the face", "about": "These values are gathered from the members' own records, and the series may have further members that aren't given here. A pair of members is compared in the methods that have both. The methods disagree on it if two put it in opposite orders, each by more than any stated margin, and it's otherwise too close to tell if one is within that margin. Signs are counted likewise. A percentage is null where the mean size is within the margin. Agreement between methods doesn't show that they're right.", "quantities": [{"quantity": "the reaction's energy, in eV", "methods_and_checks": ["Plane-wave PAW DFT. rev-vdW-DF2 made the structures and vibrations, from starts that learned potentials proposed, and r²SCAN+rVV10, optB88-vdW and RPBE are single points on those structures. optB88-vdW is close kin to rev-vdW-DF2, so their agreement shows little, and RPBE has no dispersion, so it binds large fragments too weakly. A star marks what is adsorbed. Each fragment is alone in its cell on a clean face, where a film that grows is crowded and rough. Energies are electronic, with no zero-point energy unless they say so. Against 9 binding energies of H, O and small molecules on Ru, Rh and Ir, derived from measurements, the mean absolute error was 0.33 eV (29% of the mean size) in rev-vdW-DF2, 0.49 (43%) in r²SCAN+rVV10, 0.33 (29%) in optB88-vdW and 0.29 (25%) in RPBE. In rev-vdW-DF2, all of them were too strong. RPBE's error is mostly that of NH₃ and two alkanes, which it binds too weakly or not at all. In rev-vdW-DF2, 7 differences between them of over 0.2 eV (0.61 on average) were 25% off, and 100% had the right sign. So rev-vdW-DF2 missed our pass mark (0.2 eV and 25%, with differences under 50% off and 85% right in sign). Trends between faces are barely tested. No measured case had a halogen, a precursor or a large ligand, or was on Mo or a compound. In all 26 whole reactions that were checked against tabulated enthalpies (of metal halides, carbonyls and RuO₄), all four methods put the way from the gaseous precursor to the film too far uphill, by a mean 1.6 to 1.9 eV a molecule (47% to 57% of the mean size). Their spread doesn't show this error, and how it's shared among the steps is unknown."], "members": [{"member": "Co(0001)", "rev-vdW-DF2": 0.09, "r²SCAN+rVV10": -0.03, "RPBE": 0.09}, {"member": "CoAl(110)", "note": "Co(acac)* has a moment, but r²SCAN+rVV10 would make the whole slab a magnet. So that method ran without spin, and its energy includes rev-vdW-DF2's change with spin, of -0.55 eV. Co(acac)* had the program's warning on its electronic state: lower energy magnetic state. Co* has a moment, but r²SCAN+rVV10 would make the whole slab a magnet. So that method ran without spin, and its energy includes rev-vdW-DF2's change with spin, of -0.68 eV. Co* has a moment in RPBE that differs from rev-vdW-DF2's by over 2 μB, so that energy may include the slab's own magnetism. Co* had the program's warning on its electronic state: unconfirmed state.", "rev-vdW-DF2": 0.01, "optB88-vdW": 0.07, "RPBE": 0.2}, {"member": "CoSi(100)", "note": "Co(acac)* has a moment, but r²SCAN+rVV10 would make the whole slab a magnet. So that method ran without spin, and its energy includes rev-vdW-DF2's change with spin, of -0.03 eV. Co* has a moment, but r²SCAN+rVV10 would make the whole slab a magnet. So that method ran without spin, and its energy includes rev-vdW-DF2's change with spin, of -0.08 eV.", "rev-vdW-DF2": 0.49, "r²SCAN+rVV10": 0.59, "optB88-vdW": 0.5, "RPBE": 0.46}, {"member": "CoSi₂(110)", "rev-vdW-DF2": -0.72, "r²SCAN+rVV10": -0.77, "optB88-vdW": -0.75, "RPBE": -0.8}, {"member": "CoSi₂(111)", "rev-vdW-DF2": -0.04, "r²SCAN+rVV10": -0.31, "optB88-vdW": -0.13, "RPBE": -0.18}]}, {"quantity": "the barrier, as the rise from the reactants to the highest of them, the top and the products, in eV"}]}